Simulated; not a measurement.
{"material": "amorphous SiO₂/largely crystalline HfO₂ with an oxide layer of 75% Be and 25% Li", "family": "dipole layers between amorphous silica and largely crystalline hafnia", "design": {"dopant": "Li", "codopant": "Be", "share": 75}, "added_cations_1e14_per_cm2": {"Be": 5.44, "Li": 1.81}, "method": "Learned potentials made this structure. NEP89 quenched the two films, and PET-MAD relaxed them, and then, with every mass set to 25 u, melted the middle of the stack at 5000 K, held it at 3200 K for 4.5 ps, cooled it to 1400 K in 9 ps and then to 100 K, and relaxed it. r²SCAN at 500 eV (PAW, Γ point, dipole correction) then relaxed it for up to 12 steps, towards 0.12 eV/Å. Atoms tagged 0 stayed where the potentials put them, and those tagged 2 moved as one body. The undoped stacks' and crystalline oxides' values were calculated beforehand in the DFT code, with the same PAW files. A threshold shift is the vacuum step of a blank, which is the same stack with a layer of HfO₂, less this stack's.", "check_against_measurements": "This method missed its check: for six elements, differences between mean shifts were 0.32 V off, where 0.25 was allowed and predicting no change gives 0.44. That supports a large change's direction, and not its size. The other quantities are unchecked. No measured shift was compared for Be. No measured shift was compared for Li.", "limits": "There is no silicon channel, gate metal or fixed charge, and the layer was put at the interface by hand. The potentials have no explicit long-range electrostatics. PET-MAD's energies favour large dipoles more than r²SCAN's do, so it probably exaggerates differences between layers. The slab's free faces can set its gap. The melt's height is fixed by an assumed volume for each oxide, which the added thickness mostly repeats.", "note": "This is one small glass. Its step scatters from glass to glass by 0.6 to 1.2 V, depending on the layer, so only the mean of many is a prediction. A state's shares are as the DFT code divides it among the atoms, and another division would give other shares.", "zero_of_the_shifts": "The blank only adds HfO₂ to HfO₂, which should shift nothing, yet its vacuum step lies 0.26 ± 0.05 V from that of the stack with no layer, for an unknown cause. So the zero of these shifts is unsure by about that much, and those from the blank were mostly more negative than the measured ones. This layer's mean shift is negative from the blank and positive from the stack with no layer, so the calculation doesn't show which way it moves a threshold.", "threshold_shift_of_all_cells_V": {"mean": -0.21, "standard_error": 0.079, "cells": 128, "mean_from_the_stack_with_no_layer": 0.055}, "r2SCAN": {"vacuum_step_hafnia_less_silica_eV": 0.251, "slab_gap_eV": 3.818, "highest_filled_state_shares": {"Si": 0.0, "O": 0.96, "Hf": 0.04, "Li": 0.0, "Be": 0.0}, "lowest_empty_state_shares": {"Si": 0.3, "O": 0.68, "Hf": 0.01, "Li": 0.0, "Be": 0.01}, "threshold_shift_V": -2.272, "largest_force_left_eV_per_angstrom": 0.072, "dopants": {"Be": {"effective_coordination_number": 3.31, "oxygen_bond_angstrom": 1.587, "share_of_its_oxygens_on_Si": 0.56, "share_of_its_oxygens_on_Hf": 0.38}, "Li": {"effective_coordination_number": 3.75, "oxygen_bond_angstrom": 1.957, "share_of_its_oxygens_on_Si": 0.88, "share_of_its_oxygens_on_Hf": 0.62}}, "Si_O_Si_bridges": 39, "oxygens_on_one_Si": 17, "O_O_bonds": 0}, "structure_from_the_learned_potentials": {"cell_angstrom": [10.5, 10.5, 28.0], "elements": "Si O O Si O O Si O O O O O O O O O O O Si Si O Si O O O O Si Si O O Si O O Si Si O Si O Si Si O O O O Si Si O O O O O O O Si Si O O O Si Si Si O O Si O O O Si O O O Si O Hf Hf O Hf O O O Hf O O Hf O O O O O O Hf Hf Hf O O O O Hf O Hf Hf O O Hf Hf O O Hf O Hf Hf O Hf O Hf O Hf O O O O O Hf O O Hf O O O Hf O O O O O O O O O O O Hf O Hf Li Be Be O O O O Be Be Be O O Be O Li", "tags": "110110010111001001101111011001000100010100000111100100100011011010001010111222122112212221121211222211121221122221121111221122121121211221221112111111111111111", "positions_angstrom": [[7.151, 10.277, 11.783], [3.38, 6.634, 10.102], [6.627, 9.704, 5.643], [4.317, 0.528, 12.955], [8.976, 6.187, 11.866], [6.718, 4.893, 7.837], [4.509, 2.993, 8.55], [5.931, 2.852, 9.301], [7.6, 8.615, 7.935], [3.016, 10.278, 12.352], [6.356, 6.01, 12.495], [9.318, 8.269, 10.051], [5.556, 5.339, 5.5], [1.045, 4.351, 6.161], [4.001, 9.726, 10.049], [8.348, 3.036, 8.5], [1.243, 9.675, 5.774], [7.36, 4.555, 10.513], [2.126, 7.065, 11.105], [0.204, 8.68, 6.55], [7.686, 9.216, 12.833], [9.823, 1.09, 11.46], [1.401, 9.214, 17.329], [1.573, 8.591, 10.562], [4.457, 6.346, 7.619], [4.625, 10.381, 14.451], [5.489, 9.184, 15.215], [7.862, 9.688, 6.72], [9.864, 2.401, 6.463], [9.778, 4.976, 9.557], [4.021, 10.445, 8.66], [7.293, 3.114, 6.052], [2.915, 6.08, 5.527], [10.216, 3.49, 9.51], [3.371, 5.82, 8.682], [4.822, 3.277, 6.971], [7.117, 3.914, 9.081], [2.054, 6.127, 14.927], [1.555, 5.878, 6.416], [7.452, 5.987, 11.329], [3.652, 4.265, 9.1], [3.831, 10.454, 5.539], [1.917, 5.953, 7.997], [3.85, 1.557, 8.749], [6.113, 4.17, 6.498], [4.056, 3.43, 13.92], [7.028, 9.645, 10.277], [1.017, 5.981, 11.048], [8.224, 0.991, 11.529], [1.891, 1.73, 6.392], [5.171, 9.845, 7.678], [3.876, 2.09, 13.044], [8.015, 0.734, 7.208], [0.844, 2.901, 6.897], [1.946, 7.416, 13.962], [9.223, 9.119, 6.042], [2.683, 10.059, 7.824], [0.941, 3.118, 8.51], [0.164, 9.104, 9.75], [7.732, 8.401, 9.558], [2.395, 0.167, 6.337], [2.892, 7.286, 12.519], [0.496, 7.67, 13.318], [8.362, 2.306, 7.029], [10.497, 0.104, 10.311], [4.749, 7.971, 5.62], [0.517, 7.113, 6.159], [4.431, 6.442, 6.005], [7.082, 7.033, 10.117], [0.293, 8.938, 8.158], [10.136, 2.576, 10.79], [5.069, 9.499, 6.079], [9.514, 10.207, 16.114], [6.35, 2.138, 18.391], [10.1, 1.206, 14.935], [3.658, 9.149, 20.681], [4.775, 7.401, 20.97], [6.14, 0.398, 22.442], [9.866, 7.403, 18.817], [3.656, 5.655, 20.681], [4.773, 0.4, 20.967], [1.548, 0.645, 15.026], [8.362, 2.113, 14.51], [7.439, 9.144, 22.07], [3.658, 2.152, 20.679], [9.95, 3.864, 18.868], [8.908, 5.647, 20.682], [6.184, 2.144, 20.483], [8.583, 0.394, 22.492], [7.283, 4.039, 17.892], [5.718, 5.701, 14.457], [2.19, 9.148, 22.074], [8.976, 5.633, 18.305], [3.334, 3.902, 22.493], [8.599, 7.252, 14.439], [4.789, 3.768, 18.805], [8.583, 3.892, 22.491], [4.773, 3.903, 20.967], [8.588, 7.396, 22.498], [7.435, 2.143, 22.068], [2.666, 10.096, 16.206], [7.898, 9.459, 17.886], [9.815, 5.645, 16.553], [2.187, 2.15, 22.069], [0.865, 4.705, 15.582], [0.891, 3.9, 22.443], [8.91, 9.144, 20.681], [10.054, 9.294, 17.985], [4.931, 7.369, 18.838], [10.027, 7.396, 20.973], [10.023, 3.895, 20.968], [0.938, 9.139, 20.49], [7.438, 5.645, 22.07], [10.254, 0.61, 18.778], [6.044, 9.02, 18.381], [3.339, 7.402, 22.5], [0.726, 2.414, 18.181], [7.321, 6.724, 17.926], [7.472, 5.018, 15.24], [5.359, 0.37, 18.843], [6.186, 9.142, 20.486], [6.146, 7.396, 22.444], [3.58, 3.333, 17.059], [2.563, 1.599, 17.504], [6.141, 3.899, 22.442], [2.187, 5.651, 22.073], [2.509, 8.697, 14.76], [0.934, 2.144, 20.485], [7.648, 1.421, 17.052], [7.149, 3.037, 15.68], [6.186, 5.646, 20.485], [5.329, 2.317, 16.681], [0.936, 5.644, 20.488], [1.8, 4.156, 17.503], [5.701, 0.412, 12.141], [3.334, 0.402, 22.492], [8.907, 2.143, 20.678], [4.786, 9.302, 16.697], [0.896, 7.395, 22.449], [0.892, 0.4, 22.443], [10.058, 5.212, 14.17], [5.737, 5.585, 18.188], [4.86, 5.209, 16.435], [10.024, 0.394, 20.968], [4.47, 6.061, 11.89], [8.86, 5.848, 15.138], [7.891, 8.576, 14.205], [2.922, 3.428, 15.113], [5.628, 3.442, 14.412], [7.078, 9.535, 15.354], [10.489, 0.858, 12.895], [9.729, 6.7, 13.399], [10.057, 5.821, 10.83], [2.9, 9.64, 11.015], [0.064, 2.704, 16.22], [5.415, 7.677, 14.644], [7.952, 10.378, 16.539], [4.093, 4.918, 13.303], [1.482, 10.067, 13.436]]}, "structure_after_r2SCAN": {"cell_angstrom": [10.5, 10.5, 28.0], "elements": "Si O O Si O O Si O O O O O O O O O O O Si Si O Si O O O O Si Si O O Si O O Si Si O Si O Si Si O O O O Si Si O O O O O O O Si Si O O O Si Si Si O O Si O O O Si O O O Si O Hf Hf O Hf O O O Hf O O Hf O O O O O O Hf Hf Hf O O O O Hf O Hf Hf O O Hf Hf O O Hf O Hf Hf O Hf O Hf O Hf O O O O O Hf O O Hf O O O Hf O O O O O O O O O O O Hf O Hf Li Be Be O O O O Be Be Be O O Be O Li", "tags": "110110010111001001101111011001000100010100000111100100100011011010001010111222122112212221121211222211121221122221121111221122121121211221221112111111111111111", "positions_angstrom": [[7.032, 10.491, 11.617], [3.346, 6.687, 10.068], [6.627, 9.704, 5.643], [4.22, 0.812, 12.734], [8.941, 6.303, 11.738], [6.718, 4.893, 7.837], [4.509, 2.993, 8.55], [5.935, 2.851, 9.29], [7.6, 8.615, 7.935], [2.908, 10.56, 12.162], [6.305, 6.163, 12.386], [9.246, 8.427, 10.07], [5.556, 5.339, 5.5], [1.045, 4.351, 6.161], [3.981, 9.666, 10.016], [8.348, 3.036, 8.5], [1.243, 9.675, 5.774], [7.354, 4.6, 10.488], [2.07, 7.158, 11.04], [0.204, 8.68, 6.55], [7.55, 9.48, 12.714], [9.747, 1.206, 11.332], [1.225, 9.459, 17.16], [1.516, 8.679, 10.495], [4.457, 6.346, 7.619], [4.552, 10.656, 14.207], [5.33, 9.432, 15.002], [7.862, 9.688, 6.72], [9.864, 2.401, 6.463], [9.769, 5.06, 9.447], [4.021, 10.445, 8.66], [7.293, 3.114, 6.052], [2.915, 6.08, 5.527], [10.202, 3.571, 9.457], [3.371, 5.82, 8.682], [4.822, 3.277, 6.971], [7.117, 3.914, 9.081], [1.918, 6.388, 14.82], [1.555, 5.878, 6.416], [7.413, 6.063, 11.254], [3.652, 4.265, 9.1], [3.831, 10.454, 5.539], [1.917, 5.953, 7.997], [3.85, 1.557, 8.749], [6.113, 4.17, 6.498], [3.94, 3.69, 13.713], [6.901, 9.736, 10.169], [0.989, 6.046, 10.985], [8.146, 1.147, 11.272], [1.891, 1.73, 6.392], [5.171, 9.845, 7.678], [3.766, 2.373, 12.795], [8.015, 0.734, 7.208], [0.844, 2.901, 6.897], [1.833, 7.671, 13.849], [9.223, 9.119, 6.042], [2.683, 10.059, 7.824], [0.941, 3.118, 8.51], [0.11, 9.206, 9.727], [7.674, 8.482, 9.553], [2.395, 0.167, 6.337], [2.822, 7.523, 12.425], [0.398, 7.861, 13.144], [8.362, 2.306, 7.029], [10.464, 0.245, 10.181], [4.749, 7.971, 5.62], [0.517, 7.113, 6.159], [4.431, 6.442, 6.005], [7.035, 7.092, 10.037], [0.293, 8.938, 8.158], [10.121, 2.715, 10.77], [5.069, 9.499, 6.079], [9.345, 10.409, 15.938], [6.179, 2.385, 18.182], [9.949, 1.399, 14.779], [3.437, 9.402, 20.455], [4.555, 7.653, 20.744], [5.92, 0.65, 22.216], [9.649, 7.64, 18.606], [3.436, 5.907, 20.456], [4.552, 0.652, 20.741], [1.412, 0.909, 14.893], [8.215, 2.29, 14.276], [7.218, 9.396, 21.845], [3.437, 2.404, 20.454], [9.762, 4.105, 18.641], [8.688, 5.899, 20.456], [5.964, 2.396, 20.258], [8.362, 0.646, 22.267], [7.102, 4.287, 17.744], [5.604, 5.931, 14.341], [1.97, 9.4, 21.849], [8.769, 5.872, 18.095], [3.113, 4.154, 22.268], [8.471, 7.465, 14.257], [4.588, 4.002, 18.579], [8.362, 4.145, 22.266], [4.552, 4.155, 20.742], [8.367, 7.648, 22.273], [7.215, 2.395, 21.842], [2.507, 10.372, 16.109], [7.72, 9.707, 17.723], [9.673, 5.895, 16.375], [1.967, 2.402, 21.844], [0.72, 4.944, 15.428], [0.671, 4.153, 22.218], [8.689, 9.396, 20.455], [9.876, 9.531, 17.823], [4.737, 7.628, 18.613], [9.806, 7.648, 20.747], [9.802, 4.147, 20.742], [0.718, 9.391, 20.265], [7.217, 5.897, 21.845], [10.054, 0.87, 18.564], [5.854, 9.273, 18.166], [3.119, 7.655, 22.275], [0.538, 2.658, 18.001], [7.119, 6.97, 17.67], [7.365, 5.211, 15.084], [5.158, 0.623, 18.613], [5.966, 9.394, 20.261], [5.925, 7.648, 22.218], [3.42, 3.54, 16.855], [2.402, 1.812, 17.321], [5.921, 4.151, 22.216], [1.967, 5.903, 21.848], [2.375, 8.984, 14.598], [0.714, 2.396, 20.26], [7.492, 1.654, 16.849], [7.02, 3.224, 15.454], [5.965, 5.898, 20.26], [5.177, 2.552, 16.455], [0.715, 5.896, 20.262], [1.652, 4.373, 17.316], [5.597, 0.702, 11.891], [3.113, 0.654, 22.266], [8.686, 2.395, 20.452], [4.594, 9.565, 16.468], [0.676, 7.647, 22.223], [0.671, 0.652, 22.217], [9.934, 5.424, 14.004], [5.548, 5.841, 18.002], [4.71, 5.448, 16.227], [9.803, 0.647, 20.743], [4.461, 6.408, 11.802], [8.732, 6.057, 14.97], [7.766, 8.806, 14.072], [2.803, 3.653, 14.9], [5.51, 3.67, 14.197], [6.922, 9.739, 15.208], [10.351, 0.936, 12.773], [9.636, 6.901, 13.252], [10.032, 5.888, 10.744], [2.852, 9.694, 10.964], [-0.12, 2.936, 16.03], [5.268, 7.923, 14.427], [7.789, 10.6, 16.375], [3.98, 5.194, 13.141], [1.432, 10.355, 13.332]]}, "run_times": ["melt and quench of 2 cells with the learned potential PET-MAD, 64 runs (159 atoms): 2,230 to 5,603 s each on 4 vCPUs (AMD EPYC, Intel Xeon).", "r²SCAN relaxation, 128 runs (159 atoms): 107 to 1,411 s each on 16 vCPUs (AMD EPYC, Intel Xeon).", "HSE06 single point, 4 runs (159 atoms): 487 to 757 s each on 16 vCPUs (AMD EPYC, Intel Xeon)."]}